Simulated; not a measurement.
{"formula": "Ba2SrGe6", "space_group": "Immm", "property": "orbital make-up of the electronic states", "method": {"name": "r²SCAN, with Löwdin's projections of the states", "program": "our DFT code", "known_error": "In our tests on 61 crystals, our DFT code and VASP agreed within 0.05 eV on a centre and 1 point on a share nine times in ten, but another choice of orbitals often changes a share by 10 to 60% of itself, and typically moves a centre by 0.1 eV, or by 0.3 for an early metal's d and 0.7 for a metal's p."}, "notes": ["Our DFT code projects the states on free atoms' orbitals, made orthogonal by Löwdin's method, and our own script averages over energy, so counts and shares are approximate.", "A shell's centre is the mean energy of the middle 80% of its filled states, over all its element's atoms, and its marks are the means around their 10% and 90% points. Its count includes its share of the bonds, so a formally empty shell has one too.", "Energies are from the Fermi level, and states are counted down to −17 eV. A shell may have gaps between its marks, so its centre is a mean and needn't be a level. Weight in a distant band can pull a mark far out, and the centre too.", "Densities of states are of both spins, and are converged to about 5%, except beside narrow peaks and in dips. Those at the Fermi level are averaged over about 0.1 eV, so beside a steep edge they take in its tail.", "The rest of the states lies in shells that aren't named, such as most elements' outer s, or in no orbital, as between the atoms. Most metals' empty p shells aren't projected on, so their neighbours' counts and shares take in part of that weight.", "The empty d shells of Ba and Sr are projected on for the shares, and not for the counts.", "The d shells of Ba and Sr are wide enough to take in part of the neighbours' states, so their weight at the Fermi level can be too high.", "These states are calculated without spin–orbit coupling, which would split Ba 5p."], "values": {"filled_shells": {"Ba 5p": {"electrons_per_atom": 6.0, "centre_eV": -14.0, "lower_mark_eV": -14.1, "upper_mark_eV": -13.6}, "Ge 4s": {"electrons_per_atom": 1.5, "centre_eV": -8.58, "lower_mark_eV": -11.3, "upper_mark_eV": -4.1}, "Ge 4p": {"electrons_per_atom": 3.2, "centre_eV": -2.72, "lower_mark_eV": -7.9, "upper_mark_eV": -0.9}}, "states_at_the_fermi_level_per_eV_per_atom": 0.29, "mean_states_per_eV_per_atom_in_ranges_from_the_fermi_level": {"−1.5 to 0 eV": 0.39, "−0.3 to 0 eV": 0.3, "0 to 0.3 eV": 0.28, "0 to 1.5 eV": 0.38}, "shares_at_the_fermi_level_percent": {"Ge 4p": 63, "Ba 5d": 17, "Sr 4d": 15, "Ge 4s": 1, "the rest": 4}, "states_at_the_fermi_level_per_eV_per_atom_of_its_element": {"Ba 5d": 0.22, "Sr 4d": 0.4, "Ge 4s": 0.006, "Ge 4p": 0.27}}, "structure": {"cell": {"a": 4.767, "b": 7.06, "c": 16.356}, "sites": [["Ba", "4i", 0, 0, 0.3246], ["Sr", "2b", 0, 0.5, 0.5], ["Ge", "4g", 0, 0.3274, 0], ["Ge", "8l", 0, 0.1734, 0.1325]], "relaxed_in": "r²SCAN", "starting_structure": "a calculated one from the Alexandria database"}, "ground_state": {"method": "r²SCAN", "program": "our DFT code", "energy_above_hull_meV_per_atom": 85, "magnetic_order": "none"}, "notes_on_the_results": {"notes": ["Within 1.5 eV of the Fermi level the density of states, per eV and atom and averaged over about 0.1 eV, is highest (1.22) at the lower end of that range. Within 1.5 eV of the Fermi level it is lowest (0.20) at −0.95 eV."]}, "run_times": {"this_property": ["Our DFT code, r²SCAN single point with density of states, 2 runs (9 atoms, 8×8×8 k-mesh, 14×14×14 k-mesh for the density of states): 36 to 92 s each on 16 vCPUs.", "Of these, the runs added for the analysis of the shells (methods run: r²SCAN) used 25 vCPU-minutes.", "Of these, the runs added for the analysis of the Fermi level (methods run: r²SCAN) used 9.6 vCPU-minutes.", "A calculation may also rest on runs that weren't added for it."]}}